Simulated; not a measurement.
{"material": "amorphous SiO₂/largely crystalline HfO₂ with an oxide layer of 75% Tb and 25% P", "family": "dipole layers between amorphous silica and largely crystalline hafnia", "design": {"dopant": "Tb", "codopant": "P", "share": 25}, "added_cations_1e14_per_cm2": {"P": 1.81, "Tb": 5.44}, "method": "Learned potentials made this structure. NEP89 quenched the two films, and PET-MAD relaxed them, and then, with every mass set to 25 u, melted the middle of the stack at 5000 K, held it at 3200 K for 4.5 ps, cooled it to 1400 K in 9 ps and then to 100 K, and relaxed it. r²SCAN in our DFT code at 500 eV (PAW, Γ point, dipole correction) then relaxed it for up to 12 steps, towards 0.12 eV/Å. Atoms tagged 0 stayed where the potentials put them, and those tagged 2 moved as one body. The undoped stacks' and crystalline oxides' values were calculated beforehand in our DFT code, with the same PAW files. A threshold shift is the vacuum step of a blank, which is the same stack with a layer of HfO₂, less this stack's. The learned potential is poor for open 4f shells, so it melted Y in place of Tb, and only the DFT relaxation tells the two apart. There Tb is trivalent, with its 4f electrons held in the core, so their levels are left out of the gap. In trials with P alone, no chain of bonds joined the silica to the hafnia in 3 of 16 cells. The shift of such a cell is that of two separate faces with the oxide between them, and not of a bonded gate stack.", "check_against_measurements": "This method missed its check: for six elements, differences between mean shifts were 0.32 V off, where 0.25 was allowed and predicting no change gives 0.44. That supports a large change's direction, and not its size. The other quantities are unchecked. No measured shift was compared for P. No measured shift was compared for Tb.", "limits": "There is no silicon channel, gate metal or fixed charge, and the layer was put at the interface by hand. The potentials have no explicit long-range electrostatics. PET-MAD's energies favour large dipoles more than r²SCAN's do, so it probably exaggerates differences between layers. The slab's free faces can set its gap. The melt's height is fixed by an assumed volume for each oxide, which the added thickness mostly repeats.", "note": "This is one small glass. Its step scatters from glass to glass by 0.6 to 1.2 V, depending on the layer, so only the mean of many is a prediction. A state's shares are as our DFT code divides it among the atoms, and another division would give other shares.", "caution": "Some of these results are doubtful; see the notes after them.", "zero_of_the_shifts": "The blank only adds HfO₂ to HfO₂, which should shift nothing, yet its vacuum step lies 0.26 ± 0.05 V from that of the stack with no layer, for an unknown cause. So the zero of these shifts is unsure by about that much, and those from the blank were mostly more negative than the measured ones.", "threshold_shift_of_all_cells_V": {"mean": -0.314, "standard_error": 0.079, "cells": 126, "mean_from_the_stack_with_no_layer": -0.048}, "r2SCAN": {"vacuum_step_hafnia_less_silica_eV": -0.996, "slab_gap_eV": 3.885, "highest_filled_state_shares": {"O": 0.95, "Si": 0.0, "Hf": 0.04, "Tb": 0.01, "P": 0.0}, "lowest_empty_state_shares": {"O": 0.4, "Si": 0.0, "Hf": 0.6, "Tb": 0.0, "P": 0.0}, "threshold_shift_V": -0.27, "largest_force_left_eV_per_angstrom": 0.362, "dopants": {"P": {"effective_coordination_number": 3.95, "oxygen_bond_angstrom": 1.537, "share_of_its_oxygens_on_Si": 0.12, "share_of_its_oxygens_on_Hf": 0.38}, "Tb": {"effective_coordination_number": 5.25, "oxygen_bond_angstrom": 2.278, "share_of_its_oxygens_on_Si": 0.4, "share_of_its_oxygens_on_Hf": 0.56}}, "Si_O_Si_bridges": 43, "oxygens_on_one_Si": 10, "O_O_bonds": 0}, "structure_from_the_learned_potentials": {"cell_angstrom": [10.5, 10.5, 29.0], "elements": "O O Si O O O O O O Si Si O Si Si Si O O O Si O O O Si O O O Si Si O O Si O O O Si O Si O O Si O O O O O Si O Si O Si Si O O Si Si Si O O O O O Si O O O O Si Si O O O O Hf O O Hf Hf O O Hf O O O Hf O O O O O O O O O Hf O O O Hf Hf O O Hf O Hf O O Hf O Hf O Hf O O O Hf O Hf Hf O O O O O Hf Hf O Hf Hf Hf Hf O O O O O O Hf O O O O Hf O O O Tb O P O Tb O O P O O O Tb Tb Tb O O O O O O Tb", "tags": "0111101110000010111110111110000101101110001000100110001101101110110101012112212111112221121122221122211112222121211112222211211211111122112222221111111111111111111111", "positions_angstrom": [[4.499, 5.243, 7.826], [2.243, 2.63, 9.112], [2.622, 5.083, 13.943], [5.998, 8.744, 13.968], [0.921, 6.764, 10.868], [5.368, 9.921, 7.656], [8.11, 4.737, 10.878], [9.291, 0.202, 13.579], [9.796, 8.774, 12.008], [0.792, 3.009, 8.477], [7.914, 2.068, 6.202], [8.447, 5.785, 8.336], [2.76, 0.124, 5.462], [0.438, 2.083, 5.692], [7.829, 5.922, 9.841], [2.792, 8.955, 5.049], [8.738, 7.103, 10.491], [9.512, 0.398, 10.777], [9.404, 1.099, 14.922], [9.081, 4.152, 13.378], [9.896, 6.493, 12.946], [0.823, 3.657, 5.307], [4.401, 0.389, 10.476], [5.725, 0.97, 9.678], [7.307, 10.079, 12.171], [8.115, 2.014, 15.087], [3.126, 3.148, 10.336], [3.788, 9.513, 7.85], [1.086, 4.467, 7.758], [6.609, 2.054, 5.197], [2.963, 7.455, 5.88], [6.193, 6.081, 9.724], [4.731, 3.863, 5.572], [8.472, 2.398, 11.642], [4.72, 5.433, 9.424], [4.02, 1.155, 5.044], [2.311, 5.929, 11.137], [0.357, 1.828, 15.03], [4.762, 10.047, 11.806], [8.201, 5.135, 6.879], [9.337, 1.757, 5.449], [6.716, 5.608, 6.31], [0.639, 2.153, 11.897], [8.079, 3.522, 6.907], [2.84, 0.066, 7.081], [6.01, 0.874, 8.072], [4.524, 3.923, 10.025], [5.057, 2.26, 5.73], [9.622, 5.495, 6.109], [9.874, 1.979, 10.946], [7.969, 3.809, 12.201], [3.342, 8.028, 7.357], [1.396, 0.926, 5.002], [5.08, 5.308, 6.297], [9.989, 7.267, 11.525], [9.932, 5.33, 14.026], [7.493, 1.018, 7.393], [3.553, 1.72, 11.102], [6.495, 3.804, 12.766], [1.676, 6.366, 5.896], [3.533, 6.341, 10.126], [5.879, 10.047, 13.004], [10.098, 2.801, 9.535], [4.261, 6.503, 5.499], [3.582, 9.899, 9.458], [3.455, 5.677, 15.213], [0.707, 5.04, 6.246], [8.933, 10.134, 12.095], [0.707, 1.94, 7.274], [2.167, 4.301, 11.018], [5.08, 1.998, 7.343], [5.464, 0.81, 14.009], [9.11, 4.655, 22.459], [7.794, 0.969, 18.257], [2.995, 7.768, 17.218], [3.859, 2.068, 23.564], [7.359, 2.069, 23.566], [9.302, 10.487, 16.164], [5.608, 6.017, 23.94], [1.391, 1.622, 16.892], [2.256, 10.112, 20.354], [5.367, 4.861, 20.36], [8.581, 7.225, 19.99], [7.234, 8.67, 19.615], [0.355, 8.792, 22.183], [9.112, 3.213, 23.988], [3.858, 8.791, 22.18], [7.996, 8.8, 17.816], [7.247, 3.469, 19.179], [3.863, 6.069, 21.981], [5.939, 10.129, 20.37], [6.073, 7.048, 19.368], [7.353, 8.79, 22.182], [9.103, 9.904, 22.466], [7.357, 6.071, 21.981], [9.104, 0.769, 23.939], [0.994, 4.994, 14.498], [0.062, 6.74, 19.882], [5.606, 9.907, 22.469], [7.363, 3.541, 22.173], [2.108, 3.21, 23.982], [9.487, 10.192, 18.277], [4.804, 2.118, 19.606], [3.681, 3.729, 19.438], [9.329, 4.868, 20.3], [0.359, 6.072, 21.98], [5.611, 4.657, 22.458], [5.607, 0.772, 23.945], [0.356, 7.314, 23.569], [8.764, 10.013, 20.221], [3.857, 7.315, 23.569], [0.129, 8.411, 18.572], [9.103, 8.459, 23.994], [2.031, 7.322, 19.886], [0.245, 3.529, 19.277], [2.011, 4.27, 20.395], [7.344, 5.437, 19.718], [0.357, 2.068, 23.563], [2.106, 6.015, 23.936], [3.861, 3.539, 22.171], [2.107, 0.768, 23.936], [0.355, 0.82, 21.98], [3.377, 0.366, 17.89], [7.644, 1.707, 20.079], [7.353, 7.315, 23.57], [10.154, 2.796, 17.495], [2.071, 9.121, 18.497], [2.106, 9.902, 22.464], [4.498, 0.558, 16.188], [4.016, 6.839, 19.833], [2.938, 1.683, 15.511], [9.479, 2.229, 20.134], [4.095, 8.745, 19.275], [6.934, 6.997, 15.816], [3.865, 0.82, 21.982], [2.107, 8.458, 23.992], [4.08, 0.276, 19.848], [2.176, 3.004, 18.2], [7.354, 0.821, 21.983], [0.359, 3.54, 22.169], [5.604, 8.462, 23.998], [2.111, 4.654, 22.458], [9.107, 6.017, 23.938], [5.61, 3.215, 23.984], [1.448, 9.916, 16.348], [4.621, 7.681, 15.624], [7.928, 5.46, 17.6], [7.691, 5.71, 16.107], [5.631, 9.446, 16.575], [7.712, 2.833, 17.055], [3.233, 3.622, 13.612], [1.459, 7.763, 15.059], [1.878, 9.222, 15.017], [5.613, 2.163, 16.437], [6.905, 4.521, 15.577], [0.787, 0.472, 18.428], [7.527, 9.178, 15.701], [5.421, 3.062, 14.379], [1.971, 1.632, 13.421], [0.432, 5.461, 18.397], [3.681, 5.458, 18.381], [3.458, 9.391, 15.019], [1.46, 10.01, 13.791], [9.134, 5.805, 15.432], [2.704, 6.141, 12.71], [1.876, 6.066, 16.808]]}, "structure_after_r2SCAN": {"cell_angstrom": [10.5, 10.5, 29.0], "elements": "O O Si O O O O O O Si Si O Si Si Si O O O Si O O O Si O O O Si Si O O Si O O O Si O Si O O Si O O O O O Si O Si O Si Si O O Si Si Si O O O O O Si O O O O Si Si O O O O Hf O O Hf Hf O O Hf O O O Hf O O O O O O O O O Hf O O O Hf Hf O O Hf O Hf O O Hf O Hf O Hf O O O Hf O Hf Hf O O O O O Hf Hf O Hf Hf Hf Hf O O O O O O Hf O O O O Hf O O O Tb O P O Tb O O P O O O Tb Tb Tb O O O O O O Tb", "tags": "0111101110000010111110111110000101101110001000100110001101101110110101012112212111112221121122221122211112222121211112222211211211111122112222221111111111111111111111", "positions_angstrom": [[4.499, 5.243, 7.826], [2.264, 2.594, 9.06], [2.806, 4.889, 13.72], [6.3, 8.648, 13.702], [0.952, 6.679, 10.844], [5.368, 9.921, 7.656], [7.904, 4.326, 10.591], [9.379, -0.018, 13.472], [9.81, 8.702, 11.716], [0.792, 3.009, 8.477], [7.914, 2.068, 6.202], [8.447, 5.785, 8.336], [2.76, 0.124, 5.462], [0.438, 2.083, 5.692], [7.81, 5.727, 9.836], [2.792, 8.955, 5.049], [8.743, 6.694, 10.736], [9.702, 0.372, 10.645], [9.769, 1.034, 14.679], [9.299, 4.335, 12.913], [10.155, 6.686, 13.125], [0.823, 3.657, 5.307], [4.455, 0.358, 10.436], [5.772, 0.963, 9.672], [7.416, 10.103, 11.89], [8.686, 2.177, 14.772], [3.131, 3.121, 10.291], [3.788, 9.513, 7.85], [1.086, 4.467, 7.758], [6.609, 2.054, 5.197], [2.963, 7.455, 5.88], [6.202, 6.056, 9.725], [4.731, 3.863, 5.572], [8.653, 2.243, 11.727], [4.742, 5.412, 9.414], [4.02, 1.155, 5.044], [2.36, 5.892, 11.06], [0.793, 1.586, 14.758], [4.825, 10.038, 11.774], [8.201, 5.135, 6.879], [9.337, 1.757, 5.449], [6.716, 5.608, 6.31], [0.846, 2.039, 11.841], [8.079, 3.522, 6.907], [2.84, 0.066, 7.081], [6.01, 0.874, 8.072], [4.532, 3.901, 10.009], [5.057, 2.26, 5.73], [9.622, 5.495, 6.109], [10.041, 1.93, 10.946], [8.042, 3.678, 12.078], [3.342, 8.028, 7.357], [1.396, 0.926, 5.002], [5.08, 5.308, 6.297], [10.056, 7.152, 11.562], [10.169, 5.255, 13.867], [7.493, 1.018, 7.393], [3.594, 1.674, 11.017], [6.649, 3.734, 12.815], [1.676, 6.366, 5.896], [3.552, 6.341, 10.05], [6.081, 10.003, 12.841], [10.148, 2.833, 9.576], [4.261, 6.503, 5.499], [3.595, 9.878, 9.455], [3.801, 5.308, 14.97], [0.707, 5.04, 6.246], [9.037, 10.086, 11.9], [0.707, 1.94, 7.274], [2.146, 4.282, 10.908], [5.08, 1.998, 7.343], [5.757, 0.724, 13.898], [9.52, 4.511, 22.205], [8.126, 0.83, 18.062], [3.461, 7.616, 16.993], [4.268, 1.924, 23.311], [7.768, 1.925, 23.313], [9.593, 10.521, 15.983], [6.017, 5.874, 23.686], [1.802, 1.492, 16.643], [2.656, 9.976, 20.102], [5.76, 4.719, 20.11], [8.986, 7.11, 19.756], [7.662, 8.554, 19.352], [0.764, 8.648, 21.929], [9.521, 3.069, 23.735], [4.268, 8.647, 21.926], [8.42, 8.7, 17.548], [7.654, 3.372, 18.921], [4.272, 5.925, 21.727], [6.348, 9.993, 20.121], [6.465, 6.952, 19.208], [7.762, 8.646, 21.928], [9.513, 9.76, 22.212], [7.766, 5.927, 21.727], [9.514, 0.625, 23.685], [1.213, 4.822, 14.288], [0.452, 6.618, 19.633], [6.016, 9.764, 22.215], [7.772, 3.397, 21.919], [2.517, 3.067, 23.729], [9.886, 10.115, 18.07], [5.247, 1.971, 19.385], [4.109, 3.576, 19.169], [9.729, 4.726, 20.063], [0.768, 5.928, 21.726], [6.021, 4.513, 22.204], [6.017, 0.628, 23.692], [0.765, 7.17, 23.315], [9.178, 9.871, 19.988], [4.266, 7.171, 23.315], [0.525, 8.305, 18.356], [9.512, 8.315, 23.74], [2.437, 7.153, 19.6], [0.635, 3.379, 19.055], [2.434, 4.066, 20.138], [7.74, 5.32, 19.498], [0.766, 1.924, 23.309], [2.516, 5.872, 23.682], [4.27, 3.396, 21.917], [2.516, 0.625, 23.682], [0.764, 0.676, 21.726], [3.768, 0.226, 17.634], [7.963, 1.617, 19.843], [7.763, 7.171, 23.316], [10.583, 2.634, 17.266], [2.472, 8.98, 18.241], [2.516, 9.759, 22.21], [4.9, 0.39, 15.914], [4.43, 6.711, 19.584], [3.375, 1.615, 15.252], [9.83, 2.083, 19.873], [4.493, 8.622, 19.039], [7.321, 6.891, 15.492], [4.274, 0.676, 21.728], [2.516, 8.314, 23.738], [4.484, 0.125, 19.598], [2.628, 2.924, 17.864], [7.764, 0.677, 21.729], [0.768, 3.397, 21.915], [6.013, 8.318, 23.744], [2.52, 4.511, 22.204], [9.517, 5.874, 23.684], [6.019, 3.071, 23.73], [1.795, 9.732, 16.115], [4.977, 7.536, 15.309], [8.22, 5.498, 17.454], [7.944, 5.58, 15.963], [6.02, 9.28, 16.29], [8.111, 2.653, 16.795], [3.364, 3.451, 13.272], [1.909, 7.516, 14.926], [2.215, 8.995, 14.804], [6.008, 1.972, 16.263], [7.034, 4.427, 15.579], [1.209, 0.358, 18.183], [7.951, 9.058, 15.398], [5.422, 3.132, 14.4], [2.361, 1.324, 13.161], [0.806, 5.304, 18.182], [4.121, 5.314, 18.127], [3.78, 9.262, 14.737], [1.684, 9.698, 13.574], [9.384, 5.438, 15.319], [2.881, 6.058, 12.594], [2.345, 5.848, 16.677]]}, "notes_on_the_results": {"known_limit": "Where our DFT code holds a lanthanide's 4f shell in the core, it uses pslibrary's PAW files with an added f projector. That projector was set by agreement with VASP, so a repeat in VASP isn't wholly independent. "}, "run_times": ["melt and quench of 2 cells with the learned potential PET-MAD, 64 runs (166 atoms): 2,420 to 5,360 s each on 4 vCPUs (AMD EPYC, Intel Xeon).", "r²SCAN relaxation in our DFT code, 128 runs (166 atoms): 146 to 1,028 s each on 16 vCPUs (AMD EPYC, Intel Xeon).", "HSE06 single point in our DFT code, 4 runs (166 atoms): 544 to 955 s each on 16 vCPUs (AMD EPYC, Intel Xeon)."]}